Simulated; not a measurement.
{"formula": "EuLu2S3", "space_group": "P-3m1", "property": "band gap", "method": {"name": "HSE06, without phonons or spin–orbit coupling", "program": "dft", "known_error": "In our tests HSE06 left no gap in two magnets that are measured to have one of about 1 eV or more."}, "notes": ["The calculation keeps the crystal's symmetry, so it could miss a gap that needs orbitals or charges to order, or atoms to pair.", "The remaining notes are on the crystal's structure and ground state.", "r²SCAN puts Eu's filled 4f levels too high, which narrows the gap of a compound of divalent Eu or closes it, and its volume can be 5% too small.", "r²SCAN can choose the wrong magnetic order in a metal."], "caution": "The crystal's structure or ground state is in some doubt; see the notes after the results.", "structure": {"cell": {"a": 3.88, "c": 9.635}, "sites": [["Eu", "1a", 0, 0, 0], ["Lu", "2d", "1/3", "2/3", 0.3431], ["S", "1b", 0, 0, 0.5], ["S", "2d", "1/3", "2/3", 0.8127]], "relaxed_in": "r²SCAN", "starting_structure": "a calculated one from the Open Quantum Materials Database"}, "values": {"band_gap_eV": 0.0}, "ground_state": {"method": "r²SCAN", "program": "dft", "energy_above_hull_meV_per_atom": 5, "band_gap_eV": 0.0, "magnetic_order": "ferromagnetic", "kind_of_order_is_decided_in_this_method": false}, "notes_on_the_results": {"notes": ["Neither spin has a gap at the Fermi level in HSE06.", "The remaining notes are on the crystal's structure and ground state.", "The magnetic order is undecided, since the lowest states are too close to rank with confidence."]}, "run_times": {"this_property": ["HSE06 single point with band energies, 2 runs (6 atoms, 144 k-points, bands at 7 k-points, spin-polarised): 55 to 65 s each on 16 vCPUs (Intel Xeon).", "PBEsol+U single point, 2 runs (6 atoms, 36 k-points, spin-polarised): 7 to 12 s each on 4 vCPUs (Intel Xeon).", "PBEsol+U search for the lowest filling of the orbitals (6 atoms, 36 k-points, spin-polarised, light settings): 16 s on 4 vCPUs (Intel Xeon).", "Together these used 34 vCPU-minutes."]}}